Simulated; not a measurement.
{"formula": "MoPtSi", "space_group": "Pnma", "property": "orbital make-up of the electronic states", "method": {"name": "r²SCAN, with Löwdin's projections of the states", "program": "our DFT code", "known_error": "In our tests on 61 crystals, our DFT code and VASP agreed within 0.05 eV on a centre and 1 point on a share nine times in ten, but another choice of orbitals often changes a share by 10 to 60% of itself, and typically moves a centre by 0.1 eV, or by 0.3 for an early metal's d and 0.7 for a metal's p."}, "notes": ["Our DFT code projects the states on free atoms' orbitals, made orthogonal by Löwdin's method, and our own script averages over energy, so counts and shares are approximate.", "A shell's centre is the mean energy of the middle 80% of its filled states, over all its element's atoms, and its marks are the means around their 10% and 90% points. Its count includes its share of the bonds, so a formally empty shell has one too.", "Energies are from the Fermi level, and states are counted down to −12 eV, or −17 for Mo 4d and Si 3p. A shell may have gaps between its marks, so its centre is a mean and needn't be a level. Weight in a distant band can pull a mark far out, and the centre too.", "Densities of states are of both spins, and are converged to about 5%, except beside narrow peaks and in dips. Those at the Fermi level are averaged over about 0.1 eV, so beside a steep edge they take in its tail.", "The rest of the states lies in shells that aren't named, such as most elements' outer s, or in no orbital, as between the atoms. Most metals' empty p shells aren't projected on, so their neighbours' counts and shares take in part of that weight.", "These states are calculated without spin–orbit coupling, which would split Pt 5d."], "values": {"filled_shells": {"Mo 4d": {"electrons_per_atom": 5.4, "centre_eV": -2.57, "lower_mark_eV": -6.6, "upper_mark_eV": -0.4}, "Pt 5d": {"electrons_per_atom": 8.9, "centre_eV": -4.93, "lower_mark_eV": -7.2, "upper_mark_eV": -2.2}, "Si 3p": {"electrons_per_atom": 2.8, "centre_eV": -4.9, "lower_mark_eV": -7.6, "upper_mark_eV": -1.7}}, "states_at_the_fermi_level_per_eV_per_atom": 0.41, "mean_states_per_eV_per_atom_in_ranges_from_the_fermi_level": {"−1.5 to 0 eV": 0.58, "−0.3 to 0 eV": 0.52, "0 to 0.3 eV": 0.54, "0 to 1.5 eV": 0.69}, "shares_at_the_fermi_level_percent": {"Mo 4d": 71, "Pt 5d": 16, "Si 3p": 6, "the rest": 7}, "states_at_the_fermi_level_per_eV_per_atom_of_its_element": {"Mo 4d": 0.88, "Pt 5d": 0.19, "Si 3p": 0.077}}, "structure": {"cell": {"a": 6.027, "b": 3.974, "c": 7.229}, "sites": [["Mo", "4c", 0.0299, 0.25, 0.1719], ["Pt", "4c", 0.1459, 0.25, 0.5698], ["Si", "4c", 0.247, 0.25, 0.8851]], "relaxed_in": "r²SCAN", "starting_structure": "a calculated one from the Alexandria database"}, "ground_state": {"method": "r²SCAN", "program": "our DFT code", "energy_above_hull_meV_per_atom": 71, "magnetic_order": "none"}, "notes_on_the_results": {"notes": ["Within 1.5 eV of the Fermi level the density of states, per eV and atom and averaged over about 0.1 eV, is highest (0.93) at +1.30 eV. Within 1.5 eV of the Fermi level it is lowest (0.25) at −1.10 eV."]}, "run_times": {"this_property": ["Our DFT code, r²SCAN single point with density of states (12 atoms, 270 k-points, 1,683-point k-mesh for the density of states): 24 s on 16 vCPUs (AMD EPYC)."]}}